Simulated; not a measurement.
{"formula": "Sn5Sb", "space_group": "P6/mmm", "property": "electric field gradients and quadrupole couplings", "method": {"name": "r²SCAN", "program": "dft", "known_error": "In our tests on 74 crystals, 83 quadrupole couplings of various elements lay typically 10% from the measured ones, and within 25% four times in five, though small ones can be far off."}, "notes": ["The gradients are for atoms at rest. Vzz is the tensor's principal value of largest size. A coupling is the size of eQVzz/h, for the isotope's tabulated quadrupole moment Q (Stone, IAEA, INDC(NDS)-0833, 2021). A site's number counts its element's sites in the structure's order.", "Spin–orbit coupling is left out, which can move the gradients at and beside Sn and Sb. In our tests it moved some heavy elements' by next to nothing, and Bi's in Bi₂Se₃ by over half.", "The remaining notes are on the crystal's structure and ground state.", "r²SCAN puts grey tin, the reference for Sn, about 0.1 eV per atom too far below white tin, the metal (against the real difference in Mehl et al., arXiv:2010.07168). So a metal's formation energy can be about 0.1 eV too high for each Sn atom, as our fit to measured intermetallics also finds, with a wide scatter. That changes its energy above the hull only where elemental Sn is a competing phase."], "caution": "Some of these results are doubtful; see the notes after them.", "values": {"sites": {"Sn1": {"Vzz_1e21_V_per_m2": null}, "Sn2": {"Vzz_1e21_V_per_m2": -7.3, "asymmetry": 0.0}, "Sn3": {"Vzz_1e21_V_per_m2": -10.4, "asymmetry": 0.0}, "Sb": {"Vzz_1e21_V_per_m2": -11.2, "asymmetry": 0.0, "Vzz_axis": "along c (towards a neighbouring Sn)", "isotope": "121Sb", "quadrupole_coupling_size_MHz": 146, "highest_NQR_line_MHz": 43.9}}}, "structure": {"cell": {"a": 5.626, "c": 6.117}, "sites": [["Sn", "1a", 0, 0, 0], ["Sn", "2c", "1/3", "2/3", 0], ["Sn", "2d", "1/3", "2/3", 0.5], ["Sb", "1b", 0, 0, 0.5]], "relaxed_in": "r²SCAN", "starting_structure": "a calculated one from the Alexandria database"}, "ground_state": {"method": "r²SCAN", "program": "dft", "energy_above_hull_meV_per_atom": 143, "magnetic_order": "none"}, "notes_on_the_results": {"notes": ["In 10²¹ V/m², Vzz comes out as +0.42 (asymmetry 0.00) at Sn1. That isn't given as a value, since it changes much with the k-points.", "By Löwdin's projections, Sb's p orbital along the axis of Vzz holds 1.14 electrons, and the two across it 1.03 each on average. These counts move charge from anions to cations, so they compare only between sites with like neighbours, and to about 0.03 electron. In our tests an imbalance of under 0.2 electron followed the gradient poorly.", "At Sn2 and Sn3, a coarser mesh of k-points may change the gradient by up to a quarter, or by 0.04 × 10²¹ V/m² where it is small."]}, "run_times": {"this_property": ["r²SCAN single point with electric field gradients (6 atoms, 3,150 k-points): 10 s on 16 vCPUs (AMD EPYC).", "r²SCAN single point with electric field gradients (6 atoms, 1,584 k-points): 17 s on 4 vCPUs (AMD EPYC).", "r²SCAN single point (6 atoms, 648 k-points): 15 s on 4 vCPUs (AMD EPYC).", "Together these used 4.8 vCPU-minutes."]}}